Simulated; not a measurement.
{"material": "amorphous SiO₂/largely crystalline HfO₂ with an oxide layer of V, at 3.6×10¹⁴ cations/cm²", "family": "thinner and thicker dipole layers between amorphous silica and largely crystalline hafnia", "design": {"dopant": "V", "codopant": null, "share": 50, "cations": 4}, "added_cations_1e14_per_cm2": {"V": 3.63}, "method": "Learned potentials made this structure. NEP89 quenched the two films, and PET-MAD relaxed them, and then, with every mass set to 25 u, melted the middle of the stack at 5000 K, held it at 3200 K for 4.5 ps, cooled it to 1400 K in 9 ps and then to 100 K, and relaxed it. r²SCAN at 500 eV (PAW, Γ point, dipole correction) then relaxed it for up to 12 steps, towards 0.12 eV/Å. Atoms tagged 0 stayed where the potentials put them, and those tagged 2 moved as one body. The undoped stacks' and crystalline oxides' values were calculated beforehand in the DFT code, with the same PAW files. A threshold shift is the vacuum step of a blank, which is the same stack with a layer of HfO₂, less this stack's. The blank's layer has as many cations as this one. What HSE06 adds to the blank is taken from a blank with eight. No cell was tested for whether bonds still join the silica to the hafnia.", "check_against_measurements": "At this dose the method failed its check. With La, Al and Y, mean shifts from the blank were 0.165 V off, where predicting no shift gives 0.166, though the three came out in the measured order. From the stack with no layer, which wasn't the check's zero, they were 0.05 V off. The measured values were interpolated or scaled from other doses, and the other elements and quantities are unchecked at this one. No measured shift was compared for V.", "limits": "There is no silicon channel, gate metal or fixed charge, and the layer was put at the interface by hand. The potentials have no explicit long-range electrostatics. PET-MAD's energies favour large dipoles more than r²SCAN's do, so it probably exaggerates differences between layers. The slab's free faces can set its gap. The melt's height is fixed by an assumed volume for each oxide, which the added thickness mostly repeats.", "note": "This is one small glass. Its step scatters from glass to glass by 0.6 to 1.2 V, depending on the layer, so only the mean of many is a prediction. A state's shares are as the DFT code divides it among the atoms, and another division would give other shares.", "zero_of_the_shifts": "The blank only adds HfO₂ to HfO₂, which should shift nothing, yet its vacuum step lies 0.21 ± 0.05 V from that of the stack with no layer, for an unknown cause. So the zero of these shifts is unsure by about that much, and those from the blank were mostly more negative than the measured ones. This layer's mean shift is negative from the blank and positive from the stack with no layer, so the calculation doesn't show which way it moves a threshold.", "threshold_shift_of_all_cells_V": {"mean": -0.183, "standard_error": 0.064, "cells": 127, "mean_from_the_stack_with_no_layer": 0.032}, "r2SCAN": {"vacuum_step_hafnia_less_silica_eV": -1.095, "slab_gap_eV": 2.71, "highest_filled_state_shares": {"Si": 0.0, "O": 0.95, "Hf": 0.05, "V": 0.0}, "lowest_empty_state_shares": {"Si": 0.01, "O": 0.21, "Hf": 0.03, "V": 0.75}, "threshold_shift_V": -0.239, "largest_force_left_eV_per_angstrom": 0.084, "dopants": {"V": {"effective_coordination_number": 3.74, "oxygen_bond_angstrom": 1.709, "share_of_its_oxygens_on_Si": 0.35, "share_of_its_oxygens_on_Hf": 0.53}}, "Si_O_Si_bridges": 40, "oxygens_on_one_Si": 17, "O_O_bonds": 0}, "structure_from_the_learned_potentials": {"cell_angstrom": [10.5, 10.5, 29.0], "elements": "Si O O Si Si O O O O Si O O O Si O Si O Si O O O O Si O Si Si Si Si O O Si O O O Si Si Si Si O O O O Si O O O Si O O O O O O O O Si O O O O O O O O O Si O Si O Si O Si O O O Hf O O Hf O Hf Hf Hf O O Hf Hf O Hf O O O Hf O Hf O O O O O Hf Hf O O Hf O Hf O O O O O O Hf Hf O O Hf O O O O O Hf O Hf O O O Hf O Hf O O O Hf Hf O O Hf O O O O O O V V O O O O O O O O V V", "tags": "01111010111010101101110001110011001101001000010100111111110111100010000121221121212121122221121111212221221111211112212212112222221221121211212111111111111111", "positions_angstrom": [[6.169, 8.598, 8.796], [9.86, 8.653, 10.437], [10.042, 3.172, 10.001], [9.943, 10.067, 11.201], [9.023, 10.25, 18.956], [3.147, 6.063, 7.037], [3.626, 6.423, 10.995], [7.966, 6.501, 6.294], [5.638, 7.999, 10.198], [8.111, 5.797, 12.188], [0.021, 10.485, 18.342], [3.481, 0.656, 8.457], [5.496, 3.129, 13.609], [1.668, 5.991, 7.727], [4.883, 7.78, 12.822], [1.436, 3.488, 6.428], [2.827, 9.657, 13.311], [1.807, 2.303, 13.291], [7.749, 8.847, 8.988], [3.47, 3.515, 18.168], [4.941, 1.294, 10.471], [1.541, 7.68, 11.796], [9.06, 3.06, 6.774], [9.16, 4.525, 7.418], [2.323, 1.757, 8.644], [10.496, 3.995, 11.321], [5.261, 4.427, 12.638], [2.0, 6.458, 10.803], [2.502, 4.258, 5.415], [5.231, 5.897, 5.637], [8.704, 7.766, 9.767], [9.086, 4.579, 11.808], [0.892, 1.212, 9.166], [1.892, 6.64, 9.207], [4.444, 7.813, 11.237], [2.392, 4.738, 18.776], [6.396, 6.218, 6.781], [2.182, 9.201, 11.911], [6.425, 4.864, 7.718], [9.197, 1.808, 7.807], [5.568, 6.621, 15.157], [5.918, 7.503, 7.637], [6.14, 3.351, 7.141], [2.119, 2.193, 7.092], [5.834, 2.175, 8.211], [2.888, 2.821, 9.733], [3.899, 4.96, 6.064], [3.473, 9.085, 10.922], [10.445, 3.09, 5.833], [4.702, 3.563, 6.392], [3.19, 7.546, 14.879], [2.989, 1.893, 12.225], [1.104, 5.162, 11.118], [0.646, 3.081, 12.487], [6.59, 5.254, 12.328], [3.874, 2.426, 10.972], [4.653, 3.799, 11.295], [9.171, 0.666, 10.28], [7.493, 2.953, 6.259], [4.157, 5.333, 13.438], [8.092, 6.905, 11.007], [9.238, 10.233, 12.652], [10.41, 2.754, 17.804], [9.209, 6.753, 8.625], [0.376, 6.528, 6.807], [5.028, 0.92, 8.875], [0.858, 5.919, 14.629], [9.854, 1.72, 9.289], [5.696, 10.062, 8.375], [9.309, 6.097, 7.177], [1.32, 4.409, 7.788], [4.406, 6.802, 14.068], [7.331, 10.106, 21.767], [9.065, 0.95, 20.089], [2.078, 2.37, 23.533], [5.582, 3.742, 22.058], [3.867, 8.625, 18.134], [2.068, 0.904, 19.636], [3.833, 6.326, 23.16], [2.246, 6.005, 19.982], [2.081, 3.74, 22.06], [5.547, 9.913, 18.246], [9.081, 8.992, 22.06], [5.609, 0.981, 19.577], [5.584, 5.18, 23.584], [7.344, 2.149, 19.477], [9.328, 4.367, 17.943], [7.33, 7.58, 21.576], [0.333, 6.327, 23.16], [0.328, 7.579, 21.576], [9.081, 7.622, 23.534], [5.638, 8.711, 19.935], [2.115, 9.811, 18.276], [5.583, 10.43, 23.583], [3.693, 9.746, 15.066], [5.387, 9.195, 16.075], [9.132, 6.19, 19.151], [0.89, 5.206, 18.166], [2.078, 7.62, 23.535], [2.675, 3.142, 14.433], [2.08, 8.991, 22.062], [7.333, 6.327, 23.16], [3.826, 7.579, 21.577], [9.171, 0.392, 15.307], [0.332, 1.078, 23.158], [0.331, 10.105, 21.77], [0.31, 1.952, 19.514], [5.658, 6.118, 19.636], [3.82, 0.583, 17.878], [1.078, 7.942, 17.766], [0.328, 2.329, 21.574], [3.632, 5.793, 18.073], [7.029, 8.493, 17.826], [1.215, 7.684, 15.74], [7.342, 7.218, 19.318], [9.081, 10.43, 23.584], [3.825, 2.329, 21.574], [5.496, 4.649, 18.064], [0.333, 4.856, 21.771], [2.082, 10.429, 23.584], [1.928, 3.499, 19.922], [5.579, 2.372, 23.529], [7.711, 8.167, 15.255], [3.928, 7.248, 19.535], [2.084, 5.179, 23.585], [3.832, 1.078, 23.158], [9.079, 2.372, 23.529], [3.832, 4.855, 21.77], [5.579, 7.621, 23.532], [9.082, 3.743, 22.058], [7.363, 3.527, 17.983], [7.332, 1.078, 23.157], [3.831, 10.105, 21.77], [9.113, 3.481, 19.915], [0.262, 8.847, 14.491], [5.581, 8.993, 22.059], [3.799, 1.995, 19.428], [7.327, 2.331, 21.573], [5.547, 3.462, 19.82], [0.541, 6.995, 19.436], [9.083, 5.18, 23.584], [8.956, 8.798, 19.735], [7.332, 4.858, 21.768], [2.033, 8.61, 19.968], [9.755, 6.97, 16.207], [2.125, 9.628, 16.191], [6.555, 7.71, 16.191], [10.16, 10.441, 14.171], [8.649, 6.284, 13.631], [4.391, 1.158, 15.116], [9.267, 4.417, 15.86], [6.843, 6.121, 17.411], [1.034, 1.116, 14.061], [5.007, 3.684, 16.186], [1.044, 10.255, 11.461], [7.658, 0.359, 18.244], [4.36, 2.83, 14.911], [9.7, 5.812, 15.003]]}, "structure_after_r2SCAN": {"cell_angstrom": [10.5, 10.5, 29.0], "elements": "Si O O Si Si O O O O Si O O O Si O Si O Si O O O O Si O Si Si Si Si O O Si O O O Si Si Si Si O O O O Si O O O Si O O O O O O O O Si O O O O O O O O O Si O Si O Si O Si O O O Hf O O Hf O Hf Hf Hf O O Hf Hf O Hf O O O Hf O Hf O O O O O Hf Hf O O Hf O Hf O O O O O O Hf Hf O O Hf O O O O O Hf O Hf O O O Hf O Hf O O O Hf Hf O O Hf O O O O O O V V O O O O O O O O V V", "tags": "01111010111010101101110001110011001101001000010100111111110111100010000121221121212121122221121111212221221111211112212212112222221221121211212111111111111111", "positions_angstrom": [[6.169, 8.598, 8.796], [9.832, 8.629, 10.462], [10.023, 3.176, 9.991], [9.916, 10.049, 11.214], [8.9, 10.069, 18.988], [3.147, 6.063, 7.037], [3.63, 6.418, 10.977], [7.966, 6.501, 6.294], [5.624, 8.018, 10.199], [8.078, 5.78, 12.177], [-0.098, 10.292, 18.382], [3.481, 0.656, 8.457], [5.453, 3.105, 13.628], [1.668, 5.991, 7.727], [4.847, 7.753, 12.832], [1.436, 3.488, 6.428], [2.782, 9.634, 13.348], [1.771, 2.256, 13.264], [7.749, 8.847, 8.988], [3.365, 3.345, 18.198], [4.937, 1.279, 10.47], [1.537, 7.646, 11.81], [9.06, 3.06, 6.774], [9.16, 4.525, 7.418], [2.323, 1.757, 8.644], [10.492, 3.989, 11.312], [5.235, 4.396, 12.642], [2.004, 6.438, 10.802], [2.502, 4.258, 5.415], [5.231, 5.897, 5.637], [8.684, 7.752, 9.77], [9.101, 4.6, 11.815], [0.892, 1.212, 9.166], [1.892, 6.64, 9.207], [4.43, 7.814, 11.24], [2.274, 4.556, 18.796], [6.396, 6.218, 6.781], [2.16, 9.175, 11.942], [6.425, 4.864, 7.718], [9.197, 1.808, 7.807], [5.483, 6.55, 15.158], [5.918, 7.503, 7.637], [6.14, 3.351, 7.141], [2.119, 2.193, 7.092], [5.834, 2.175, 8.211], [2.89, 2.818, 9.726], [3.899, 4.96, 6.064], [3.45, 9.083, 10.948], [10.445, 3.09, 5.833], [4.702, 3.563, 6.392], [3.11, 7.483, 14.855], [2.954, 1.848, 12.198], [1.125, 5.128, 11.104], [0.618, 3.045, 12.463], [6.569, 5.206, 12.317], [3.859, 2.401, 10.969], [4.634, 3.766, 11.301], [9.182, 0.659, 10.278], [7.493, 2.953, 6.259], [4.11, 5.298, 13.405], [8.05, 6.88, 10.99], [9.18, 10.218, 12.652], [10.281, 2.576, 17.825], [9.209, 6.753, 8.625], [0.376, 6.528, 6.807], [5.028, 0.92, 8.875], [0.747, 5.849, 14.659], [9.854, 1.72, 9.289], [5.696, 10.062, 8.375], [9.309, 6.097, 7.177], [1.32, 4.409, 7.788], [4.34, 6.76, 14.056], [7.205, 9.882, 21.793], [8.942, 0.759, 20.125], [1.951, 2.147, 23.559], [5.455, 3.518, 22.084], [3.756, 8.458, 18.177], [1.953, 0.716, 19.665], [3.707, 6.102, 23.186], [2.125, 5.806, 20.016], [1.955, 3.517, 22.086], [5.436, 9.74, 18.291], [8.954, 8.768, 22.086], [5.495, 0.794, 19.622], [5.458, 4.956, 23.61], [7.224, 1.958, 19.506], [9.202, 4.184, 17.971], [7.203, 7.356, 21.602], [0.207, 6.103, 23.186], [0.202, 7.355, 21.602], [8.955, 7.398, 23.559], [5.524, 8.507, 19.964], [2.013, 9.637, 18.31], [5.457, 10.207, 23.609], [3.62, 9.694, 15.118], [5.281, 9.082, 16.131], [9.015, 6.015, 19.156], [0.767, 5.024, 18.195], [1.952, 7.397, 23.561], [2.63, 3.102, 14.405], [1.954, 8.767, 22.088], [7.207, 6.103, 23.186], [3.7, 7.355, 21.603], [9.146, 0.373, 15.326], [0.205, 0.854, 23.184], [0.205, 9.881, 21.796], [0.188, 1.761, 19.536], [5.542, 5.922, 19.669], [3.715, 0.421, 17.905], [1.006, 7.764, 17.773], [0.201, 2.105, 21.6], [3.507, 5.629, 18.1], [6.93, 8.344, 17.868], [1.124, 7.618, 15.735], [7.219, 7.04, 19.343], [8.955, 10.206, 23.61], [3.698, 2.105, 21.6], [5.395, 4.495, 18.109], [0.207, 4.632, 21.797], [1.956, 10.206, 23.61], [1.805, 3.302, 19.936], [5.452, 2.148, 23.555], [7.608, 8.1, 15.295], [3.799, 7.06, 19.562], [1.958, 4.955, 23.611], [3.705, 0.854, 23.184], [8.952, 2.148, 23.555], [3.705, 4.632, 21.796], [5.453, 7.398, 23.558], [8.955, 3.519, 22.084], [7.234, 3.363, 18.022], [7.206, 0.855, 23.182], [3.704, 9.881, 21.796], [8.993, 3.285, 19.94], [0.209, 8.822, 14.483], [5.454, 8.769, 22.085], [3.682, 1.817, 19.455], [7.2, 2.107, 21.599], [5.43, 3.264, 19.847], [0.433, 6.804, 19.445], [8.956, 4.957, 23.61], [8.822, 8.619, 19.767], [7.206, 4.634, 21.794], [1.906, 8.408, 19.989], [9.656, 6.968, 16.186], [2.045, 9.522, 16.222], [6.457, 7.602, 16.224], [10.108, 10.416, 14.171], [8.572, 6.277, 13.636], [4.333, 1.107, 15.153], [9.125, 4.391, 15.902], [6.718, 5.985, 17.425], [0.992, 1.075, 14.037], [4.872, 3.653, 16.19], [1.014, 10.222, 11.487], [7.547, 0.195, 18.266], [4.299, 2.775, 14.908], [9.583, 5.77, 15.026]]}, "run_times": ["melt and quench of 2 cells with the learned potential PET-MAD, 64 runs (158 atoms): 4,164 to 5,514 s each on 4 vCPUs (AMD EPYC).", "r²SCAN relaxation, 128 runs (158 atoms): 107 to 878 s each on 16 vCPUs (AMD EPYC, Intel Xeon).", "HSE06 single point, 4 runs (158 atoms): 490 to 1,251 s each on 16 vCPUs (AMD EPYC, Intel Xeon)."]}